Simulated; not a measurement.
{"formula": "Ag6AlF12", "space_group": "R-3", "property": "plasma frequency and Fermi velocity", "method": {"name": "r²SCAN", "program": "The DFT code and BoltzTraP2 26.3.1", "known_error": "In our tests on 28 metals, its plasma frequencies missed the measured ones by 13% in the median and were mostly too high, most of all in the magnets Fe and FeSn, at 1.7 and 2.6 times the measured."}, "notes": ["BoltzTraP2 interpolated the bands from 376 irreducible k-points. The sums over the Fermi surface are at 300 K, without spin–orbit coupling. The plasma frequency is Drude's, unscreened. All electrons are taken to have one mean free path λ, which isn't calculated. Correlations that make electrons heavier are left out.", "These are the figures of the magnetic order that is given, and can change much with that order.", "The remaining notes are on the crystal's structure and ground state.", "Without a U, r²SCAN can turn an insulating oxide or halide with moments into a metal.", "r²SCAN can give a metal moments that are too large, or that the real one lacks, and can choose the wrong order."], "caution": "Some of these results are doubtful; see the notes after them.", "values": {"plasma_frequency_eV": 0.44, "rms_fermi_velocity_1e5_m_per_s": 0.75, "resistivity_times_mean_free_path_1e-16_ohm_m2": 234, "lowest_plasma_frequency_eV": 0.24, "highest_plasma_frequency_eV": 0.51, "resistivity_times_mean_free_path_along_best_axis_1e-16_ohm_m2": 180, "resistivity_times_mean_free_path_along_worst_axis_1e-16_ohm_m2": 595, "spin_polarisation_of_current_percent": -100}, "structure": {"cell": {"a": 9.65, "c": 9.801}, "sites": [["Ag", "18f", 0.0482, 0.2598, 0.6595], ["Al", "3a", 0, 0, 0], ["F", "18f", 0.0328, 0.2224, 0.3948], ["F", "18f", 0.0678, 0.1792, 0.8971]], "relaxed_in": "r²SCAN", "starting_structure": "a calculated one from the Alexandria database"}, "ground_state": {"method": "r²SCAN", "program": "dft", "energy_above_hull_meV_per_atom": 10, "magnetic_order": "ferromagnetic", "kind_of_order_is_decided_in_this_method": false}, "notes_on_the_results": {"notes": ["The plasma frequency is 0.51 eV in the ab plane and 0.24 along c, with a root mean square of 0.44.", "The resistivity times λ is 180 × 10⁻¹⁶ Ω m² in the ab plane and 595 along c, with a harmonic mean of 234.", "The mean plasma frequency is 0.00 eV for the majority spin and 0.44 eV for the minority spin, which add in squares. In these sums the two spins have 0.00 and 0.18 states per eV and atom. With one relaxation time, the current's spin polarisation is 100%, in favour of the minority spin.", "In this method it has few carriers, whose number rests on a slight overlap of the bands, so these figures are only rough.", "The remaining notes are on the crystal's structure and ground state.", "The magnetic order is undecided, since the lowest states are too close to rank with confidence."]}, "run_times": {"this_property": ["r²SCAN single point with band energies, 5 runs (19 atoms, 324 k-points, spin-polarised): from 27 s (bands at 50 k-points) to 58 s (bands at 376 k-points) on 16 vCPUs (AMD EPYC), summing to 3.8 min.", "BoltzTraP2, band interpolation and Boltzmann transport, 3 runs (19 atoms, 6 bands): from 3 s (172 irreducible k-points) to 4 s (376 irreducible k-points) on 4 vCPUs (Intel Xeon), summing to 11 s.", "Together these used 61 vCPU-minutes."]}}